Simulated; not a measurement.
{"formula": "CaAgScS3", "space_group": "P2_1/m", "property": "point defect", "of": {"defect": "Sr on Ag's site"}, "method": {"name": "HSE06 supercell at one k-point, with the atoms held where r²SCAN left them after a search in PBEsol, and corrected for its size", "program": "VASP 6.6.1, with our DFT code for the band gap and the permittivities, and pydefect 0.10.1 for the correction"}, "notes": ["Charges from +1 to −1 were calculated, in a supercell of 48 atoms whose images lie 10.0 Å apart. There, at one mean-value k-point, away from Γ, VASP relaxed eleven defect structures with PBEsol, and then, with r²SCAN, the best at each charge that the defect held. A relaxation stops, often at its first step in the second functional, once it is predicted to gain under 4 meV more in the first or 8 meV in the second, and that gain is counted. One that runs out of steps may have up to 50 meV left. The size correction (after Kumagai and Oba) uses a static permittivity of 16 to 30 by axis.", "Only the nearest neighbours are listed, so longer bonds may be left out.", "A shallow level's depth isn't the hybrid's own, since the model takes its mass and permittivity from the study in r²SCAN.", "The remaining notes are on the crystal's structure and ground state.", "r²SCAN puts Cu's and Ag's filled d levels too high, so such a compound's gap is typically 0.6 to 1.1 eV too narrow, and can close."], "caution": "Some of these results are doubtful; see the notes after them.", "structure": {"cell": {"a": 7.275, "b": 3.821, "c": 9.247, "beta": 106.5}, "sites": [["Ag", "2e", 0.112, 0.25, 0.0909], ["Ca", "2e", 0.26, 0.25, 0.7899], ["Sc", "2e", 0.6886, 0.25, 0.6536], ["S", "2e", 0.0659, 0.25, 0.3445], ["S", "2e", 0.567, 0.25, 0.3654], ["S", "2e", 0.6905, 0.25, 0.9583]], "relaxed_in": "r²SCAN", "starting_structure": "a calculated one from the Open Quantum Materials Database"}, "values": {"host_band_gap_eV": 1.56, "stable_charges": [1, 0], "transition_levels": [{"charges": "+1/0", "above_valence_band_eV": 1.54, "below_conduction_band_eV": 0.02, "kind": "shallow donor"}]}, "ground_state": {"method": "r²SCAN", "program": "our DFT code", "energy_above_hull_meV_per_atom": 80, "magnetic_order": "none"}, "notes_on_the_results": {"notes": ["VASP then ran HSE06 on two of the defect's structures and on the perfect cell, with the atoms held. Those are the states that were stable in r²SCAN or might become so, and the hybrid hasn't tested any other charge. The valence-band top is the perfect cell's highest level, moved by r²SCAN's step from its k-point to the true top, and the gap of 1.6 eV is HSE06's by our DFT code.", "As the Fermi level rises through the gap, the defect's charge goes from +1 to 0. (+1/0) is shallow: no deeper state of its electron was found, and a hydrogen-like model with a calculated band mass of 0.58 free-electron masses binds it by roughly 0.018 eV. No negative state was found to be stable in the gap.", "Counting from the valence-band top, the study from r²SCAN's energies, in the same gap, has (+1/0) shallow, about 0.018 eV from the conduction-band bottom by a hydrogen-like model.", "At a charge of +1, it has 6 S at 2.76 to 3.30 Å, 2 Ag at 2.98 Å and 1 Ca at 3.17 Å, where Ag had 4 S at 2.46 to 2.96 Å, 2 Ag at 2.75 Å and 1 Ca at 3.26 Å, and lies 0.7 Å off the site, and 2 Ag atoms have moved 1.3 Å off their sites.", "In HSE06 some of the charge is in a band at a charge of 0, so that state is left out.", "At a charge of −1 the extra electrons spread widely from each of the search's usual starting structures that settled in PBEsol, whose conduction band lies too low. So four distorted starting structures were relaxed again at a k-point where that band lies 0.39 eV higher. None gave a settled structure with those electrons localised in the gap. A DX centre isn't ruled out.", "These further numbers aren't settled. A state at a charge of 0 isn't counted, since some of the charge is in a band. If it is counted, then by HSE06's own states, at +1 and 0, (+1/0) lies 0.30 eV inside the conduction band. The energy of so spread an electron depends on the cell. At its one k-point, the perfect crystal's lowest empty level lies 0.46 eV above the conduction-band bottom, and the electron gains up to 0.13 eV by exchange with itself."], "on_the_method": {"known_error": "Twenty donors' levels were 0.13 eV from measured ones on average, but the eight deeper than 0.1 eV were 0.3 off and the worst 1.2."}}, "run_times": {"this_property": ["Our DFT code, r²SCAN single point (12 atoms, 36 k-points): 8 s on 4 vCPUs (AMD EPYC).", "Our DFT code, HSE06 single point with band energies (12 atoms, 70 k-points, bands at 2 k-points): 2.1 min on 16 vCPUs (AMD EPYC).", "Our DFT code, r²SCAN single point with band energies (12 atoms, 80 k-points, bands at 4 k-points): 8 s on 4 vCPUs (AMD EPYC).", "Our DFT code, r²SCAN DFPT Γ-point phonons, permittivity and Born charges with their ground state (12 atoms, 96 k-points, further k-points of its own for the field's response): 1.7 min on 16 vCPUs (AMD EPYC).", "pydefect, finite-size charge corrections, 10 runs: 2 to 3 s each on 4 vCPUs (AMD EPYC), summing to 29 s.", "Its runs, timed or not, include those on the perfect crystal, and the semilocal search for the defect's structures."]}}